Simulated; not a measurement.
{"material": "amorphous TeO₂", "defect": "Zr in place of Te", "method": "These results are calculated by density functional theory, in the hybrid HSE06 unless a key names another functional. The film is modelled by 6 periodic cells, with no surface, which were chosen from 8 for a low energy and a wide gap. First the learned potential PET-MAD-S 1.6 quenched them from the melt at about 50 K/ps, with springs to keep hot anions from pairing. r²SCAN then aged each by keeping whichever of over 100 local disturbances lowered it, and r²SCAN+rVV10 relaxed it to zero stress. Plain r²SCAN then relaxed its atoms once more. Each site is a random Te atom of a cell. The film only relaxes about the defect, and isn't melted or annealed with it, so an impurity that was there during growth may be bonded otherwise. Our plane-wave PAW DFT code relaxed each charge at fixed volume and spin, first in r²SCAN (500 eV) from distorted starts and from the neighbouring charges' structures, and then in HSE06 (450 eV) from the best of those, at Γ. Spin–orbit coupling and zero-point motion are left out. Charged cells have Kumagai and Oba's correction, and vertical levels that of Gake et al., both in our own code, with the film's dielectric constants from perturbation theory in r²SCAN, at Γ in one to three of its cells.", "known_error": "In our tests, mostly on vacancies, H and main-group guests in oxides and nitrides, a site's thermodynamic level in HSE06 moved by 0.05 eV in VASP at the same structures (root mean square), by 0.2 in a cell four times as large, and by 0.2 with 60% more starts, which moved a mean of six sites by 0.1. Most hardly moved, and a few by 1 eV or more. Those starts moved HSE06's vertical levels by 0.4 eV, and formation energies in both HSE06 and r²SCAN by 0.2, apart from two sites in Si₃N₄. Where we compared them, HSE06's gaps of such cells lay from about 1.5 eV under measured ones (SiO₂ and AlN) to about 1 over (Nb₂O₅), so whether a level near an edge is in a real film's gap isn't settled.", "check_against_measurements": "In HSE06, eleven vertical levels in amorphous oxides were 0.9 eV from measured absorption, photoemission and detrapping energies (root mean square), which misses our bar of 0.6, though an absorption also has the attraction that these leave out. The error in a change was 1.2 eV, against 2.1 for predicting none. HSE06's thermodynamic levels in two silicate glasses failed against redox potentials in melts: under 80% of pairs were in order, and changes were worse than predicting none. A melt compensates each charge and these cells don't, and the errors follow the defect's charge, by about 1 eV for each unit.", "definitions": "A level is the Fermi level at which two relaxed charges are equal in energy, whatever barrier lies between them. A vertical level keeps the atoms of its first charge, and has no attraction between electron and hole. Each method's edges are its own highest filled and lowest empty levels of the same cell with nothing added. They can be tail states, and they and the film's own traps can lie on the miscoordinated atoms that a fast quench leaves. U is the level at which a charge gains an electron less that at which it loses one. It is given only at sites where every carrier is on or beside the defect, and the spin on the Zr changes in both steps with no bond between anions made or broken, so its mean needn't be the difference of the mean levels. A carrier counts as spread if under about half of it lies in a sphere of 15 atoms' volume. So small a cell can't hold a shallow, hydrogen-like state. A state with no unpaired electron is spin-restricted. Each method has its own state of each charge, which is the lowest that it found, except that one with a spread carrier has to be 0.7 eV lower to count, and one with a carrier trapped elsewhere 0.5 eV. Charges that weren't tried can be lower, as the film itself can trap further carriers. A bond is any contact within 0.45 Å of the covalent radii's sum that no third atom bridges at over 80°. Formation energies have the Fermi level at the method's own valence edge, and exchange atoms with ω-Zr and trigonal Te. They leave out what the glass itself gained, where undoing the defect shows a gain. If the Zr held all the change, its formal valence would be the charge plus 4.", "charges_tried": ["+1", "0", "−1"], "sites": 6, "levels": [{"charges": "+1/0", "above_valence_edge_in_hse06_ev": {"mean": 0.66, "standard_deviation": 0.08, "sites": 6}, "below_conduction_edge_in_hse06_ev": {"mean": 3.27, "standard_deviation": 0.08, "sites": 6}, "above_valence_edge_by_site_in_hse06_ev": [0.64, 0.64, 0.75, 0.63, 0.53, 0.75], "above_valence_edge_in_r2scan_ev": {"mean": 0.28, "standard_deviation": 0.11, "sites": 6}, "notes_on_hse06": ["At all 6 sites a carrier lies mainly on the film's atoms beyond the defect's first neighbours at charge +1, in a trap that the film has anyway or that the defect made."]}, {"charges": "0/−1", "above_valence_edge_in_hse06_ev": {"mean": 2.87, "standard_deviation": 0.25, "sites": 6}, "below_conduction_edge_in_hse06_ev": {"mean": 1.05, "standard_deviation": 0.22, "sites": 6}, "above_valence_edge_by_site_in_hse06_ev": [3.11, 2.53, 3.17, 2.93, 2.81, 2.67], "above_valence_edge_in_r2scan_ev": {"mean": 2.32, "standard_deviation": 0.24, "sites": 6}, "notes_on_hse06": ["At all 6 sites a carrier lies mainly on the film's atoms beyond the defect's first neighbours at charge −1, in a trap that the film has anyway or that the defect made."]}], "states_in_hse06": [{"charge": "+1", "sites_by_where_its_carriers_lie": {"some trapped elsewhere in the film": 6}, "sites_where_it_is_the_lowest_of_the_charges_tried_somewhere_in_the_gap": 6, "sites_by_unpaired_electrons": {"1": 6}, "sites_by_element_with_most_spin": {"Te": 6}, "spin_on_the_added_Zr_where_the_state_has_unpaired_electrons": {"mean": 0.0, "standard_deviation": 0.0, "sites": 6}, "bonds_of_the_added_Zr": {"O": {"mean_number": 6.5, "mean_length_angstrom": 2.15}}, "formation_energy_in_r2scan_ev": {"mean": -7.86, "standard_deviation": 0.47, "sites": 6}}, {"charge": "0", "sites_where_it_is_the_lowest_of_the_charges_tried_somewhere_in_the_gap": 6, "sites_by_unpaired_electrons": {"0": 6}, "bonds_of_the_added_Zr": {"O": {"mean_number": 6.7, "mean_length_angstrom": 2.17}}, "formation_energy_in_r2scan_ev": {"mean": -7.59, "standard_deviation": 0.5, "sites": 6}}, {"charge": "−1", "sites_by_where_its_carriers_lie": {"some trapped elsewhere in the film": 6}, "sites_where_it_is_the_lowest_of_the_charges_tried_somewhere_in_the_gap": 6, "sites_by_unpaired_electrons": {"1": 6}, "sites_by_element_with_most_spin": {"Te": 6}, "spin_on_the_added_Zr_where_the_state_has_unpaired_electrons": {"mean": 0.0, "standard_deviation": 0.0, "sites": 6}, "bonds_of_the_added_Zr": {"O": {"mean_number": 6.7, "mean_length_angstrom": 2.16}}, "formation_energy_in_r2scan_ev": {"mean": -5.26, "standard_deviation": 0.42, "sites": 6}}], "film": {"cells": 6, "atoms_in_a_cell": {"O": 68, "Te": 34}, "atoms_of_all_its_cells_by_number_of_bonds_in_r2scan": {"O": {"1": 22, "2": 363, "3": 23}, "Te": {"3": 36, "4": 129, "5": 39}}, "density_in_r2scan_rvv10_g_per_cm3": 5.56, "static_dielectric_constant_in_r2scan": 26.13, "electronic_dielectric_constant_in_r2scan": 4.64, "gap_in_hse06_ev": 3.92, "gap_in_r2scan_ev": 3.1, "cells_found_to_trap_one_hole_stably_with_nothing_added_in_hse06": "6 of 6", "level_of_that_hole_above_valence_edge_in_hse06_ev": {"mean": 0.71, "standard_deviation": 0.07, "sites": 6}, "cells_found_to_trap_one_electron_stably_with_nothing_added_in_hse06": "6 of 6", "level_of_that_electron_above_valence_edge_in_hse06_ev": {"mean": 3.03, "standard_deviation": 0.13, "sites": 6}}, "run_times": ["a batch of r²SCAN relaxations in our DFT code, 94 runs (102 atoms): 14 to 630 s each on 16 vCPUs (AMD EPYC).", "a batch of HSE06 relaxations in our DFT code, 32 runs (102 atoms): 66 to 1,171 s each on 16 vCPUs (AMD EPYC)."]}